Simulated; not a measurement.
{"formula": "NiGaSb", "space_group": "F-43m", "property": "orbital make-up of the electronic states", "method": {"name": "r²SCAN, with Löwdin's projections of the states", "program": "our DFT code", "known_error": "In our tests on 61 crystals, our DFT code and VASP agreed within 0.05 eV on a centre and 1 point on a share nine times in ten, but another choice of orbitals often changes a share by 10 to 60% of itself, and typically moves a centre by 0.1 eV, or by 0.3 for an early metal's d and 0.7 for a metal's p."}, "notes": ["Our DFT code projects the states on free atoms' orbitals, made orthogonal by Löwdin's method, and our own script averages over energy, so counts and shares are approximate.", "A shell's centre is the mean energy of the middle 80% of its filled states, over all its element's atoms, and its marks are the means around their 10% and 90% points. Its count includes its share of the bonds, so a formally empty shell has one too.", "Energies are from the Fermi level, and states are counted down to −12 eV, or −17 for Ga 4s, Ga 4p, Sb 5s and Sb 5p. A shell may have gaps between its marks, so its centre is a mean and needn't be a level. Weight in a distant band can pull a mark far out, and the centre too.", "Densities of states are of both spins, and are converged to about 5%, except beside narrow peaks and in dips. Those at the Fermi level are averaged over about 0.1 eV, so beside a steep edge they take in its tail.", "The rest of the states lies in shells that aren't named, such as most elements' outer s, or in no orbital, as between the atoms. Most metals' empty p shells aren't projected on, so their neighbours' counts and shares take in part of that weight.", "These states are calculated without spin–orbit coupling, which would split Sb 5p."], "structure": {"cell": {"a": 5.96}, "sites": [["Ni", "4a", 0, 0, 0], ["Ga", "4c", 0.25, 0.25, 0.25], ["Sb", "4d", 0.75, 0.75, 0.75]], "relaxed_in": "r²SCAN", "starting_structure": "a calculated one from the Open Quantum Materials Database"}, "values": {"filled_shells": {"Ni 3d": {"electrons_per_atom": 8.9, "centre_eV": -2.48, "lower_mark_eV": -4.0, "upper_mark_eV": -1.4}, "Ga 4s": {"electrons_per_atom": 1.3, "centre_eV": -6.68, "lower_mark_eV": -10.5, "upper_mark_eV": -1.9}, "Ga 4p": {"electrons_per_atom": 2.1, "centre_eV": null, "lower_mark_eV": null, "upper_mark_eV": -1.2}, "Sb 5s": {"electrons_per_atom": 1.5, "centre_eV": -10.11, "lower_mark_eV": -12.2, "upper_mark_eV": -4.2}, "Sb 5p": {"electrons_per_atom": 3.3, "centre_eV": -4.34, "lower_mark_eV": -7.8, "upper_mark_eV": -1.2}}, "states_at_the_fermi_level_per_eV_per_atom": 0.34, "mean_states_per_eV_per_atom_in_ranges_from_the_fermi_level": {"−1.5 to 0 eV": 0.43, "−0.3 to 0 eV": 0.33, "0 to 0.3 eV": 0.34, "0 to 1.5 eV": 0.42}, "shares_at_the_fermi_level_percent": {"Ni 3d": 40, "Sb 5p": 21, "Ga 4s": 14, "Ga 4p": 13, "Sb 5s": 7, "the rest": 5}, "states_at_the_fermi_level_per_eV_per_atom_of_its_element": {"Ni 3d": 0.4, "Ga 4s": 0.14, "Ga 4p": 0.13, "Sb 5s": 0.07, "Sb 5p": 0.22}}, "ground_state": {"method": "r²SCAN", "program": "our DFT code", "energy_above_hull_meV_per_atom": 80, "magnetic_order": "none"}, "notes_on_the_results": {"notes": ["Part of Ga 4p lies far down, among the s bands, which pull its lower mark down to −11.1 eV, and can pull its centre too, which comes out at −4.71 eV, so neither is given as a value.", "Within 1.5 eV of the Fermi level the density of states, per eV and atom and averaged over about 0.1 eV, is highest (0.82) at the lower end of that range. Within 1.5 eV of the Fermi level it is lowest (0.27) at −0.65 eV."]}, "run_times": {"this_property": ["Our DFT code, r²SCAN single point with density of states (3 atoms, 10×10×10 k-mesh, 19×19×19 k-mesh for the density of states): 14 s on 4 vCPUs (AMD EPYC)."]}}